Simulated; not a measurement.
{"formula": "TiCoB", "space_group": "Pnma", "property": "optical response and colour of a metal", "method": {"name": "r²SCAN", "program": "dft", "known_error": "In our tests on 21 metals, its reflectance near 633 nm missed the measured one by 4 percentage points in the median, but by 19 to 28 in copper, TiN and AuAl₂, and in an earlier test by 38 in VN."}, "notes": ["The spectrum is that of independent particles, without local fields or spin–orbit coupling. The free electrons' damping isn't calculated, but taken as 0.1 eV. The transitions between bands are smeared by 0.1 eV, and their lifetimes, which would smooth peaks and dips, are left out.", "A reflectance is a flat surface's at normal incidence, and the colour is that of its mirror reflection in daylight. They and ε are means over polarisations. The film is free-standing and has that mean ε, and the sunlight is AM1.5G. The sphere is far smaller than the wavelength, and a value for a range is a mean over photon energy.", "The lowest plasmon is taken as the first energy at which ε₁ rises through zero with an ε₂ under 2, or under 5 if that zero is sharp. The strongest peak of energy loss can lie far higher. Over 8 eV ε₁ often grazes zero, so the plasmon can be many eV wide, and another zero could have counted. Its energy hasn't been tested against measurement.", "The remaining notes are on the crystal's structure and ground state.", "r²SCAN puts the magnetic metals Cr, Fe and Co too low in energy beside many of their compounds, so one that has been made can seem unstable, most of all where that element is among its competing phases."], "caution": "The crystal's structure or ground state is in some doubt; see the notes after the results.", "values": {"unscreened_plasma_energy_of_free_electrons_eV": 2.97, "least_unscreened_plasma_energy_over_polarisations_eV": 2.68, "polarisation_of_plasmon_and_onset": "along b", "lowest_plasmon_eV": 20.44, "interband_onset_eV": null, "reflectance_percent": {"450 nm": 55, "550 nm": 57, "633 nm": 57, "650 nm": 56}, "permittivity_at_633_nm": {"ε1": 6.8, "ε2": 28}, "interband_ε2": {"0.5 eV": 47, "0.75 eV": 37, "1 eV": 39, "1.25 eV": 38, "1.5 eV": 32, "2 eV": 29, "3 eV": 18, "5 eV": 11}, "colour_CIELAB": {"L*": 80, "a*": 1, "b*": 2, "C*": 2}, "sunlight_absorbed_by_an_opaque_piece_percent": 42, "daylight_through_a_10_nm_film_percent": 17, "width_of_hyperbolic_range_eV": 0.0, "absorption_of_a_small_sphere_in_water_um2_per_um3": {"400 to 700 nm": 11, "700 to 1350 nm": 3.7}, "mean_interband_ε2_from_800_to_2500_nm": 38}, "structure": {"cell": {"a": 5.637, "b": 3.289, "c": 6.613}, "sites": [["Ti", "4c", 0.0267, 0.25, 0.184], ["Co", "4c", 0.153, 0.25, 0.5622], ["B", "4c", 0.2815, 0.25, 0.8802]], "relaxed_in": "r²SCAN", "starting_structure": "a calculated one from the Open Quantum Materials Database"}, "ground_state": {"method": "r²SCAN", "program": "dft", "energy_above_hull_meV_per_atom": 77, "magnetic_order": "none"}, "notes_on_the_results": {"notes": ["The free electrons' plasma energy is 2.97 eV (2.8 along a, 3.3 along b and 2.7 along c). The plasmon is given for light polarised along b, where the crystal conducts best. That polarisation's ε₁ first rises through zero at 0.46 eV, but with an ε₂ of 47 that is too damped to count as a plasmon. The lowest zero that is sharp, or has little loss, is the plasmon at 20.44 eV.", "For light polarised along b, the ε₂ of the transitions between bands is already over 1 at 0.3 eV, the lowest energy that is looked at, so no onset is given. A clear window, in which it stays under 1 just above the plasmon, is looked for only where the plasmon lies under 5 eV.", "At 633 nm, by axis, ε is −0.75 + 24i along a, 9.6 + 28i along b and 12 + 32i along c. Depending on the polarisation, it reflects 57% along a, 55% along b and 57% along c, a contrast of 2 points.", "The absorption of a small sphere of it in water has no strong, clear peak between 0.5 and 5 eV, but rises to 48 μm² per μm³ by 5 eV. The sphere's plasmon needs ε₁ near −3.5 and a small ε₂.", "From 1.74 eV to 2.45 eV, ε₁ is negative for one polarisation and positive for another, and that is the widest of several such stretches. But to count as hyperbolic it has to be larger in size than ε₂ in both, and no such range is 0.05 eV wide. Within that stretch it comes nearest at 1.84 eV, where ε is −2.2 + 28i along a, 9.5 + 25i along b and 13 + 29i along c.", "The remaining notes are on the crystal's structure and ground state.", "Another structure of this formula, one from OQMD in space group P-62m, lies 60 meV per atom below the crystal."]}, "run_times": {"this_property": ["r²SCAN single point with independent-particle optics (12 atoms, 480 k-points, 240-point k-mesh for the optics, 148 bands, k·p interpolation between the k-points): 2.0 min on 4 vCPUs (Intel Xeon)."]}}